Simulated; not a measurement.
{"material": "amorphous SiO₂/largely crystalline HfO₂ with an oxide layer of 75% Yb and 25% Mg", "family": "dipole layers between amorphous silica and largely crystalline hafnia", "design": {"dopant": "Mg", "codopant": "Yb", "share": 75}, "added_cations_1e14_per_cm2": {"Mg": 1.81, "Yb": 5.44}, "method": "Learned potentials made this structure. NEP89 quenched the two films, and PET-MAD relaxed them, and then, with every mass set to 25 u, melted the middle of the stack at 5000 K, held it at 3200 K for 4.5 ps, cooled it to 1400 K in 9 ps and then to 100 K, and relaxed it. r²SCAN in VASP at 420 eV (PAW, Γ point, dipole correction) then relaxed it for up to 12 steps, towards 0.12 eV/Å. Atoms tagged 0 stayed where the potentials put them, and those tagged 2 moved as one body. A threshold shift is the vacuum step of a blank, which is the same stack with a layer of HfO₂, less this stack's. The learned potential is poor for open 4f shells, so it melted Lu in place of Yb, and only the DFT relaxation tells the two apart. There Yb is trivalent, with its 4f electrons held in the core, so their levels are left out of the gap. Our DFT code has no PAW file of Eu, Gd or Yb with 4f in the core, so VASP calculated these cells. The undoped ones are our DFT code's.", "check_against_measurements": "This method missed its check: for six elements, differences between mean shifts were 0.32 V off, where 0.25 was allowed and predicting no change gives 0.44. That supports a large change's direction, and not its size. The other quantities are unchecked. No measured shift was compared for Yb.", "limits": "There is no silicon channel, gate metal or fixed charge, and the layer was put at the interface by hand. The potentials have no explicit long-range electrostatics. PET-MAD's energies favour large dipoles more than r²SCAN's do, so it probably exaggerates differences between layers. The slab's free faces can set its gap. The melt's height is fixed by an assumed volume for each oxide, which the added thickness mostly repeats.", "note": "This is one small glass. Its step scatters from glass to glass by 0.6 to 1.2 V, depending on the layer, so only the mean of many is a prediction. A state's shares are of its weight inside VASP's PAW spheres, and another division would give other shares.", "zero_of_the_shifts": "The blank only adds HfO₂ to HfO₂, which should shift nothing, yet its vacuum step lies 0.26 ± 0.05 V from that of the stack with no layer, for an unknown cause. So the zero of these shifts is unsure by about that much, and those from the blank were mostly more negative than the measured ones.", "threshold_shift_of_all_cells_V": {"mean": -0.277, "standard_error": 0.067, "cells": 126, "mean_from_the_stack_with_no_layer": -0.003}, "r2SCAN": {"vacuum_step_hafnia_less_silica_eV": -1.147, "slab_gap_eV": 3.736, "highest_filled_state_shares": {"Si": 0.0, "O": 0.92, "Hf": 0.08, "Mg": 0.0, "Yb": 0.0}, "lowest_empty_state_shares": {"Si": 0.0, "O": 0.17, "Hf": 0.82, "Mg": 0.0, "Yb": 0.02}, "threshold_shift_V": -0.014, "largest_force_left_eV_per_angstrom": 0.114, "dopants": {"Mg": {"effective_coordination_number": 3.58, "oxygen_bond_angstrom": 2.004, "share_of_its_oxygens_on_Si": 0.43, "share_of_its_oxygens_on_Hf": 0.57}, "Yb": {"effective_coordination_number": 5.02, "oxygen_bond_angstrom": 2.199, "share_of_its_oxygens_on_Si": 0.6, "share_of_its_oxygens_on_Hf": 0.48}}, "Si_O_Si_bridges": 39, "oxygens_on_one_Si": 18, "O_O_bonds": 0}, "structure_from_the_learned_potentials": {"cell_angstrom": [10.5, 10.5, 29.0], "elements": "Si Si O O Si O Si O Si Si O O O O O O Si O O Si O O Si O O O O O Si O O O O Si O O Si Si O O Si O Si Si O O Si Si O O O O O O Si O O O O O O O Si O O Si O Si Si O O Si O O O O O O Hf O Hf O O O Hf O O O O O O O Hf O O Hf O O O Hf O Hf Hf Hf Hf O Hf O Hf Hf O Hf O O O O O Hf O O Hf Hf O O Hf Hf O O O O O O O O O Hf Hf O O O Hf O Hf Hf O O O Mg O Yb O O O O Yb Yb Yb Yb Mg O O O Yb", "tags": "0101000011100001110111100100111111100110000111000101011000111001111011102221111221112111112212221111212212212112212121122121211112111222112111121111111111111111111", "positions_angstrom": [[4.026, 0.804, 6.015], [7.901, 3.915, 10.934], [7.85, 9.579, 5.168], [7.534, 7.155, 9.717], [6.425, 9.243, 5.926], [7.815, 1.216, 8.382], [9.622, 6.257, 5.844], [5.628, 2.714, 8.662], [2.665, 8.582, 12.023], [2.702, 2.661, 10.688], [1.425, 3.2, 11.513], [0.784, 2.546, 5.324], [5.471, 4.987, 5.375], [0.204, 5.222, 5.143], [9.85, 6.064, 7.462], [4.289, 8.289, 12.113], [6.587, 1.648, 9.455], [3.842, 2.119, 11.688], [6.724, 6.075, 7.436], [6.971, 5.842, 8.998], [0.171, 4.684, 9.789], [3.409, 3.859, 9.87], [0.293, 4.347, 11.38], [9.876, 7.841, 5.497], [8.093, 5.905, 5.334], [1.799, 8.011, 13.33], [2.8, 4.302, 5.263], [1.184, 4.244, 7.336], [8.712, 8.158, 10.285], [5.744, 0.462, 10.097], [1.51, 6.605, 8.557], [2.193, 1.604, 9.555], [9.309, 3.745, 11.679], [4.697, 4.04, 8.938], [5.517, 5.325, 9.592], [3.598, 0.368, 7.548], [8.024, 10.09, 8.292], [1.287, 8.022, 9.367], [3.513, 6.864, 15.093], [4.524, 2.376, 5.858], [1.084, 0.961, 5.627], [5.212, 10.276, 5.542], [9.383, 9.387, 5.738], [2.684, 2.562, 18.436], [7.969, 4.637, 9.479], [3.739, 5.037, 12.496], [1.238, 4.073, 5.724], [2.177, 0.593, 8.337], [4.113, 4.438, 7.516], [4.41, 9.792, 15.382], [6.049, 7.687, 5.528], [2.018, 7.76, 10.796], [2.629, 0.649, 5.146], [8.216, 9.613, 9.8], [7.214, 5.201, 13.591], [6.734, 9.429, 7.528], [9.28, 9.691, 7.344], [1.032, 0.646, 7.214], [3.872, 4.096, 14.989], [1.826, 9.497, 8.887], [2.638, 10.173, 11.97], [10.432, 10.447, 5.045], [4.257, 4.004, 5.958], [2.188, 3.044, 16.969], [6.967, 4.844, 11.974], [2.678, 3.056, 15.435], [1.316, 3.592, 14.748], [0.467, 5.274, 8.356], [4.7, 0.845, 15.123], [10.176, 7.964, 9.64], [7.175, 2.495, 10.759], [6.55, 6.152, 5.841], [5.542, 9.69, 23.143], [8.008, 8.271, 21.8], [2.992, 9.814, 23.256], [2.294, 8.341, 17.496], [9.252, 2.783, 19.785], [0.291, 1.002, 21.284], [5.086, 6.024, 15.986], [0.015, 9.842, 23.299], [9.844, 1.267, 22.946], [5.426, 5.151, 20.919], [0.2, 8.179, 21.228], [0.362, 4.642, 21.253], [9.611, 4.605, 22.813], [8.624, 5.887, 13.932], [9.842, 7.39, 17.527], [5.821, 4.549, 17.177], [3.216, 1.604, 14.962], [0.71, 6.473, 19.48], [3.104, 6.471, 23.184], [8.032, 4.419, 21.629], [6.589, 8.613, 17.568], [0.608, 2.93, 23.093], [8.477, 6.297, 23.274], [6.764, 9.875, 21.573], [5.038, 9.69, 18.352], [0.89, 9.973, 15.944], [7.942, 10.036, 17.016], [4.596, 5.164, 18.848], [5.572, 1.215, 21.337], [9.512, 7.854, 19.422], [4.247, 8.153, 22.694], [1.937, 2.926, 21.567], [8.992, 6.492, 15.957], [2.76, 8.18, 21.28], [1.648, 9.877, 21.65], [1.591, 2.974, 19.524], [4.299, 0.967, 22.947], [8.841, 1.103, 18.914], [7.365, 2.196, 18.016], [9.669, 7.946, 22.851], [0.417, 6.357, 23.155], [5.25, 8.397, 20.889], [2.837, 4.719, 21.339], [5.536, 1.618, 16.291], [5.825, 1.658, 23.955], [7.245, 2.973, 16.169], [9.257, 8.523, 14.879], [8.694, 2.877, 23.655], [6.973, 6.246, 21.756], [9.89, 4.608, 19.49], [8.083, 0.787, 22.225], [0.649, 6.411, 15.504], [4.366, 4.854, 22.848], [9.362, 10.41, 15.752], [2.132, 9.653, 19.649], [5.928, 6.13, 13.936], [8.619, 6.089, 20.008], [3.523, 2.931, 23.017], [5.068, 7.105, 17.869], [0.256, 4.676, 17.695], [3.243, 5.399, 17.288], [5.596, 6.683, 23.13], [2.777, 1.062, 21.425], [1.73, 6.381, 21.586], [1.254, 10.292, 17.934], [7.225, 0.205, 19.718], [6.055, 4.21, 23.635], [4.161, 3.115, 18.923], [3.709, 8.385, 19.274], [8.64, 4.472, 16.282], [1.456, 6.322, 17.521], [6.884, 2.724, 22.715], [7.02, 7.082, 16.212], [2.905, 0.994, 18.134], [3.254, 6.469, 19.575], [10.434, 3.261, 16.3], [8.65, 1.743, 15.318], [5.526, 1.25, 18.727], [5.385, 1.124, 13.661], [0.587, 5.572, 12.377], [7.554, 8.132, 19.099], [10.277, 1.297, 17.352], [4.703, 0.096, 11.866], [10.113, 7.423, 13.226], [2.211, 5.517, 13.922], [4.837, 3.366, 13.146], [4.943, 6.487, 12.208], [6.773, 3.779, 14.272], [8.776, 8.066, 11.858], [10.041, 9.838, 18.999], [2.597, 8.75, 15.294]]}, "structure_after_r2SCAN": {"cell_angstrom": [10.5, 10.5, 29.0], "elements": "Si Si O O Si O Si O Si Si O O O O O O Si O O Si O O Si O O O O O Si O O O O Si O O Si Si O O Si O Si Si O O Si Si O O O O O O Si O O O O O O O Si O O Si O Si Si O O Si O O O O O O Hf O Hf O O O Hf O O O O O O O Hf O O Hf O O O Hf O Hf Hf Hf Hf O Hf O Hf Hf O Hf O O O O O Hf O O Hf Hf O O Hf Hf O O O O O O O O O Hf Hf O O O Hf O Hf Hf O O O Mg O Yb O O O O Yb Yb Yb Yb Mg O O O Yb", "tags": "0101000011100001110111100100111111100110000111000101011000111001111011102221111221112111112212221111212212212112212121122121211112111222112111121111111111111111111", "positions_angstrom": [[4.026, 0.804, 6.015], [7.954, 3.841, 10.92], [7.85, 9.579, 5.168], [7.573, 7.119, 9.731], [6.425, 9.243, 5.926], [7.815, 1.216, 8.382], [9.622, 6.257, 5.844], [5.628, 2.714, 8.662], [2.726, 8.405, 12.051], [2.787, 2.587, 10.697], [1.503, 3.086, 11.538], [0.784, 2.546, 5.324], [5.471, 4.987, 5.375], [0.204, 5.222, 5.143], [9.85, 6.064, 7.462], [4.352, 8.098, 12.042], [6.572, 1.63, 9.427], [3.931, 1.982, 11.65], [6.724, 6.075, 7.436], [6.994, 5.819, 8.999], [0.244, 4.676, 9.805], [3.44, 3.817, 9.889], [0.369, 4.223, 11.362], [9.876, 7.841, 5.497], [8.093, 5.905, 5.334], [2.013, 7.752, 13.397], [2.8, 4.302, 5.263], [1.184, 4.244, 7.336], [8.752, 8.129, 10.273], [5.748, 0.401, 9.996], [1.529, 6.599, 8.549], [2.199, 1.582, 9.561], [9.386, 3.589, 11.606], [4.705, 4.04, 8.937], [5.558, 5.282, 9.59], [3.598, 0.368, 7.548], [8.024, 10.09, 8.292], [1.284, 8.013, 9.358], [3.77, 6.414, 15.142], [4.524, 2.376, 5.858], [1.084, 0.961, 5.627], [5.212, 10.276, 5.542], [9.383, 9.387, 5.738], [3.109, 2.11, 18.465], [8.002, 4.604, 9.487], [3.994, 4.841, 12.544], [1.238, 4.073, 5.724], [2.177, 0.593, 8.337], [4.113, 4.438, 7.516], [4.802, 9.39, 15.191], [6.049, 7.687, 5.528], [1.883, 7.719, 10.854], [2.629, 0.649, 5.146], [8.223, 9.588, 9.805], [7.465, 4.933, 13.695], [6.734, 9.429, 7.528], [9.28, 9.691, 7.344], [1.032, 0.646, 7.214], [4.107, 3.6, 14.859], [1.857, 9.484, 8.902], [2.694, 9.998, 12.042], [10.432, 10.447, 5.045], [4.257, 4.004, 5.958], [2.772, 2.667, 17.012], [7.101, 4.703, 12.068], [2.981, 2.565, 15.43], [1.578, 3.118, 14.826], [0.467, 5.274, 8.356], [4.988, 0.475, 14.985], [10.166, 7.968, 9.525], [7.139, 2.457, 10.766], [6.55, 6.152, 5.841], [6.108, 9.126, 23.203], [8.574, 7.707, 21.86], [3.559, 9.249, 23.316], [2.742, 7.841, 17.55], [9.705, 2.21, 19.708], [0.906, 0.489, 21.38], [5.373, 5.706, 16.149], [0.582, 9.277, 23.359], [10.41, 0.703, 23.006], [6.009, 4.552, 20.994], [0.775, 7.564, 21.293], [0.936, 4.089, 21.337], [10.177, 4.04, 22.873], [8.87, 5.662, 13.974], [10.337, 6.894, 17.571], [6.186, 4.143, 17.163], [3.424, 1.06, 15.042], [1.315, 5.902, 19.437], [3.67, 5.907, 23.244], [8.598, 3.855, 21.689], [7.11, 8.19, 17.802], [1.174, 2.366, 23.153], [9.043, 5.732, 23.334], [7.33, 9.311, 21.633], [5.459, 9.229, 18.467], [1.264, 9.456, 16.057], [8.459, 9.608, 17.162], [5.08, 4.649, 18.96], [6.138, 0.65, 21.397], [10.072, 7.24, 19.498], [4.813, 7.589, 22.754], [2.503, 2.362, 21.627], [9.339, 6.102, 16.005], [3.326, 7.616, 21.34], [2.215, 9.312, 21.71], [2.032, 2.582, 19.572], [4.865, 0.403, 23.007], [9.195, 0.538, 18.842], [7.596, 1.674, 18.092], [10.235, 7.382, 22.911], [0.983, 5.792, 23.215], [5.801, 7.885, 20.965], [3.404, 4.154, 21.399], [5.914, 1.267, 16.058], [6.391, 1.093, 24.015], [7.474, 2.595, 16.261], [9.598, 8.238, 14.913], [9.261, 2.312, 23.715], [7.539, 5.681, 21.816], [10.565, 3.957, 19.51], [8.649, 0.222, 22.285], [0.956, 5.95, 15.49], [4.933, 4.29, 22.908], [9.81, 10.045, 15.821], [2.602, 9.095, 19.726], [6.189, 5.842, 14.145], [9.293, 5.46, 20.07], [4.089, 2.367, 23.078], [5.52, 6.695, 17.998], [0.677, 4.137, 17.628], [3.707, 5.027, 17.409], [6.162, 6.119, 23.191], [3.343, 0.498, 21.486], [2.296, 5.816, 21.646], [1.654, 9.746, 18.052], [7.658, -0.435, 19.743], [6.621, 3.645, 23.695], [4.588, 2.623, 19.031], [4.174, 7.838, 19.314], [8.917, 4.149, 16.307], [1.821, 5.829, 17.424], [7.45, 2.16, 22.775], [7.436, 6.777, 16.356], [3.233, 0.524, 18.253], [3.885, 5.928, 19.793], [10.558, 2.887, 16.155], [9.087, 1.46, 15.535], [5.904, 0.724, 19.066], [5.518, 0.897, 13.489], [0.728, 5.358, 12.441], [8.101, 7.482, 19.224], [10.718, 0.739, 17.452], [4.735, -0.08, 11.758], [10.309, 7.233, 13.182], [2.407, 5.064, 13.943], [5.172, 3.155, 13.017], [5.066, 6.4, 12.587], [7.107, 3.463, 14.308], [8.945, 7.953, 11.838], [10.466, 9.301, 19.147], [2.966, 8.368, 15.308]]}, "run_times": ["melt and quench of 2 cells with the learned potential PET-MAD, 64 runs (163 atoms): 2,110 to 5,695 s each on 4 vCPUs (AMD EPYC, Intel Xeon).", "r²SCAN relaxation in VASP, 128 runs (163 atoms): 940 to 15,876 s each on 16 vCPUs (AMD EPYC, Intel Xeon).", "HSE06 single point in VASP, 4 runs (163 atoms): 1,570 to 2,206 s each on 16 vCPUs (AMD EPYC)."]}